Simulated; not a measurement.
{"formula": "Mo4O11", "space_group": "Cc", "property": "band gap and magnetic moments under pressure", "method": {"name": "r²SCAN+U (U = 2.7 eV on Mo), from cells of slightly less and more volume with the shape and atoms relaxed, at 0 K", "program": "dft", "known_error": "In our tests of r²SCAN on nine mostly stiff crystals without moments, the gap's dE/d ln V was on average 1.0 eV from the measured one and its dE/dP 7 meV per GPa, though a soft crystal's error per GPa can be many times that, and those tests say nothing of a magnet's slopes."}, "notes": ["The remaining notes are on the crystal's structure and ground state.", "The gap in r²SCAN+U may be too narrow, but a U on Mo or W can also open a gap in a crystal that is really a metal.", "r²SCAN+U can choose the wrong magnetic order, or give one to a crystal that really has none.", "With a U, an order of the d orbitals can distort a crystal far more than it really does."], "caution": "Some of these results are doubtful; see the notes after them.", "values": {"gap_slope_with_pressure_meV_per_GPa": null, "gap_slope_with_log_volume_eV": null, "least_direct_gap_slope_with_log_volume_eV": null, "log_moment_slope_with_log_volume": null, "hydrostatic_bulk_modulus_GPa": null}, "structure": {"cell": {"a": 13.581, "b": 11.024, "c": 24.73, "beta": 93.73}, "sites": [["Mo", "4a", 0.0004, 0.0032, 0], ["Mo", "4a", 0, 0.4968, 0.5], ["Mo", "4a", 0.0056, 0.2441, 0.3236], ["Mo", "4a", 0.0056, 0.2527, 0.8237], ["Mo", "4a", 0.1637, 0.2468, 0.2036], ["Mo", "4a", 0.1637, 0.2542, 0.7037], ["Mo", "4a", 0.1646, 0.494, 0.3824], ["Mo", "4a", 0.1666, 0.0058, 0.8832], ["Mo", "4a", 0.1731, 0.24, 0.557], ["Mo", "4a", 0.1731, 0.2615, 0.057], ["Mo", "4a", 0.332, 0.4918, 0.266], ["Mo", "4a", 0.3335, 0.2572, 0.9378], ["Mo", "4a", 0.3336, 0.0079, 0.7662], ["Mo", "4a", 0.3336, 0.243, 0.4379], ["Mo", "4a", 0.4896, 0.0114, 0.6467], ["Mo", "4a", 0.4916, 0.4887, 0.1463], ["O", "4a", 0.0514, 0.3492, 0.1574], ["O", "4a", 0.0529, 0.1509, 0.6576], ["O", "4a", 0.0706, 0.1218, 0.8465], ["O", "4a", 0.0712, 0.3789, 0.3478], ["O", "4a", 0.0722, 0.3936, 0.6636], ["O", "4a", 0.0735, 0.1068, 0.1639], ["O", "4a", 0.0807, 0.247, 0.2561], ["O", "4a", 0.0811, 0.26, 0.7563], ["O", "4a", 0.0835, 0.0066, 0.948], ["O", "4a", 0.0828, 0.4933, 0.4483], ["O", "4a", 0.0845, 0.1308, 0.3526], ["O", "4a", 0.0849, 0.3703, 0.8538], ["O", "4a", 0.0894, 0.3566, 0.5403], ["O", "4a", 0.0907, 0.1437, 0.0394], ["O", "4a", 0.1113, 0.4008, 0.0467], ["O", "4a", 0.1124, 0.0999, 0.5459], ["O", "4a", 0.2179, 0.2471, 0.1261], ["O", "4a", 0.2181, 0.2537, 0.6261], ["O", "4a", 0.2283, 0.1206, 0.7213], ["O", "4a", 0.2291, 0.3809, 0.2198], ["O", "4a", 0.2456, 0.1332, 0.2267], ["O", "4a", 0.2465, 0.3683, 0.7253], ["O", "4a", 0.2481, 0.1451, 0.9141], ["O", "4a", 0.2491, 0.3552, 0.4131], ["O", "4a", 0.2489, 0.4942, 0.3182], ["O", "4a", 0.251, 0.0056, 0.8185], ["O", "4a", 0.2629, 0.1129, 0.42], ["O", "4a", 0.2631, 0.387, 0.9187], ["O", "4a", 0.2717, 0.2489, 0.5144], ["O", "4a", 0.2722, 0.2561, 0.0145], ["O", "4a", 0.3895, 0.0044, 0.6888], ["O", "4a", 0.3924, 0.4953, 0.1882], ["O", "4a", 0.4004, 0.3594, 0.2833], ["O", "4a", 0.4024, 0.1401, 0.783], ["O", "4a", 0.4154, 0.3941, 0.789], ["O", "4a", 0.4165, 0.1164, 0.9772], ["O", "4a", 0.417, 0.1063, 0.2887], ["O", "4a", 0.4172, 0.2438, 0.3846], ["O", "4a", 0.4168, 0.2534, 0.8845], ["O", "4a", 0.417, 0.384, 0.4771], ["O", "4a", 0.4346, 0.1312, 0.4829], ["O", "4a", 0.4348, 0.3694, 0.9824], ["O", "4a", 0.4446, 0.0021, 0.0779], ["O", "4a", 0.4468, 0.4975, 0.577]], "relaxed_in": "r²SCAN+U (U = 2.7 eV on Mo)", "starting_structure": "a measured one from the Crystallography Open Database"}, "ground_state": {"method": "r²SCAN+U", "program": "dft", "energy_above_hull_meV_per_atom": 4, "band_gap_eV": 0.68, "magnetic_order": "ferrimagnetic"}, "notes_on_the_results": {"notes": ["Under pressure the structure rearranges, with atoms moving by up to 0.31 Å, so the numbers that follow may be far off, and don't count as results. With 2% less and more volume (steps of 0.02 in ln V), and the shape and atoms relaxed, in the same magnetic order, the pressure changes by +0.80 and −0.90 GPa, which is a bulk modulus of 42.7 GPa. Each 1% of volume changes a by 0.41%, b by 0.41% and c by 0.16%, and the angles too. The r²SCAN+U gap changes by −58 meV when squeezed and by +64 meV when stretched, so dE/d ln V is 3.03 eV and dE/dP is −71.0 meV per GPa. The least direct gap changes by −78 meV when squeezed and by +50 meV when stretched. Those make no single slope. The squeezed side alone gives a dE/d ln V of 3.89 eV and the stretched side 2.52, and neither counts as a result. The integral of the spin density's size, which is 0.14 μB per atom, changes by −0.54% when squeezed and by +0.88% when stretched, so d ln m/d ln V is 0.36. The net moment doesn't change.", "Its elastic constants didn't settle whether the structure is mechanically stable, and these results are for it with its symmetry kept.", "The remaining notes are on the crystal's structure and ground state.", "The crystal's structure is within 0.1 Å of space group Pc.", "The crystal's relaxation began in space group P2_1/c with 60 atoms in the primitive cell, and didn't keep that symmetry.", "Against the structure on which the magnetic orders were first compared, the lowest one's relaxation shifts atoms by up to 0.13 Å."]}, "run_times": {"this_property": ["r²SCAN+U relaxation in a fixed cell (120 atoms, 24 k-points, spin-polarised, 5 steps): 14 min on 16 vCPUs (AMD EPYC).", "r²SCAN+U relaxation in a fixed cell, 6 runs (120 atoms, 24 k-points, spin-polarised): from 14 min (8 steps) to 19 min (10 steps) on 32 vCPUs (AMD EPYC), summing to 98 min.", "r²SCAN+U single point with band energies, 3 runs (120 atoms, 24 k-points, spin-polarised): from 7.6 min (bands at 29 k-points) to 8.7 min (bands at 30 k-points) on 16 vCPUs (AMD EPYC), summing to 25 min.", "Together these used 62 vCPU-hours."]}}